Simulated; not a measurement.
{"formula": "HfCo2Ga5", "space_group": "I4/mmm", "property": "plasma frequency and Fermi velocity", "method": {"name": "r²SCAN", "program": "The DFT code and BoltzTraP2 26.3.1", "known_error": "In our tests on 28 metals, its plasma frequencies missed the measured ones by 13% in the median and were mostly too high, most of all in the magnets Fe and FeSn, at 1.7 and 2.6 times the measured."}, "notes": ["BoltzTraP2 interpolated the bands from 525 irreducible k-points. The sums over the Fermi surface are at 300 K, without spin–orbit coupling. The plasma frequency is Drude's, unscreened. All electrons are taken to have one mean free path λ, which isn't calculated. Correlations that make electrons heavier are left out.", "These are the figures of the magnetic order that is given, and can change much with that order.", "The remaining notes are on the crystal's structure and ground state.", "r²SCAN puts the magnetic metals Cr, Fe and Co too low in energy beside many of their compounds, so one that has been made can seem unstable, most of all where that element is among its competing phases."], "caution": "The crystal's structure or ground state is in some doubt; see the notes after the results.", "values": {"plasma_frequency_eV": 3.71, "rms_fermi_velocity_1e5_m_per_s": 4.66, "resistivity_times_mean_free_path_1e-16_ohm_m2": 18.0, "lowest_plasma_frequency_eV": 2.97, "highest_plasma_frequency_eV": 4.03, "resistivity_times_mean_free_path_along_best_axis_1e-16_ohm_m2": 15.1, "resistivity_times_mean_free_path_along_worst_axis_1e-16_ohm_m2": 29.3, "spin_polarisation_of_current_percent": 18}, "structure": {"cell": {"a": 3.931, "c": 14.72}, "sites": [["Hf", "2a", 0, 0, 0], ["Co", "4e", 0, 0, 0.2378], ["Ga", "2b", 0, 0, 0.5], ["Ga", "8g", 0, 0.5, 0.1483]], "relaxed_in": "r²SCAN", "starting_structure": "a calculated one from the Alexandria database"}, "ground_state": {"method": "r²SCAN", "program": "dft", "energy_above_hull_meV_per_atom": 38, "magnetic_order": "ferromagnetic"}, "notes_on_the_results": {"notes": ["The plasma frequency is 4.03 eV in the ab plane and 2.97 along c, with a root mean square of 3.71.", "The resistivity times λ is 15.1 × 10⁻¹⁶ Ω m² in the ab plane and 29.3 along c, with a harmonic mean of 18.0.", "The mean plasma frequency is 2.85 eV for the majority spin and 2.38 eV for the minority spin, which add in squares. In these sums the two spins have 0.19 and 0.16 states per eV and atom, with root-mean-square velocities of 4.84 and 4.43 × 10⁵ m/s. With one relaxation time, the current's spin polarisation is 18%, in favour of the majority spin.", "The remaining notes are on the crystal's structure and ground state.", "DFT often gives a metal weak moments that the real one lacks, so this one's may not be real."]}, "run_times": {"this_property": ["r²SCAN single point with band energies, 5 runs (8 atoms, 1,152 k-points, spin-polarised): from 15 s (bands at 87 k-points) to 38 s (bands at 525 k-points) on 16 vCPUs (AMD EPYC), summing to 1.9 min.", "BoltzTraP2, band interpolation and Boltzmann transport, 3 runs (8 atoms, 11 bands): from 7 s (87 irreducible k-points) to 9 s (525 irreducible k-points) on 4 vCPUs (Intel Xeon), summing to 23 s.", "Together these used 32 vCPU-minutes."]}}